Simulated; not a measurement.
{"formula": "Bi4Ti3O12", "space_group": "Cc", "property": "Seebeck coefficient against doping and temperature", "of": {"carriers": "electrons"}, "method": {"name": "Boltzmann equation at a constant relaxation time, on r²SCAN's bands with spin–orbit coupling", "program": "The DFT code and BoltzTraP2 26.3.1", "known_error": "In our only tests with gaps over 1 eV in r²SCAN, on three oxides and TiCoSb, whose gaps reach 2.2 eV, it fell short of all 14 measured coefficients, typically by a third. Our checks add no k-points between the lines that a note describes, so a value can occasionally be off by several times what they show, above all where many bands cross near an edge, as in a supercell."}, "notes": ["Each mass is that of one parabolic band with as many electrons and the same conductivity or Seebeck coefficient.", "While one sign of carrier conducts, the coefficient depends on how the relaxation time changes with energy, and not on its length. The second set of values has scattering in proportion to the density of states, which in doped crystals missed measurements by more, nearly always falling short, and sometimes had the wrong sign.", "Doping only moves the Fermi level in the static crystal's bands, which is crude at 10²¹ per cm³. Phonon drag and polarons are left out, and whether the crystal can be so doped or so heated isn't calculated.", "The remaining notes are on the crystal's structure and ground state.", "With spin–orbit coupling a gap in r²SCAN is usually too narrow, so it needn't be nearer the real one than the gap without."], "caution": "Some of these results are doubtful; see the notes after them.", "structure": {"cell": {"a": 33.182, "b": 5.397, "c": 5.457, "beta": 90.08}, "sites": [["Bi", "4a", 0, 0.2411, 0], ["Bi", "4a", 0.0768, 0.2506, 0.4926], ["Bi", "4a", 0.2231, 0.2552, 0.474], ["Bi", "4a", 0.3564, 0.2501, 0.4682], ["Ti", "4a", 0.161, 0.2487, 0.9239], ["Ti", "4a", 0.2917, 0.2468, 0.9266], ["Ti", "4a", 0.4182, 0.2478, 0.921], ["O", "4a", 0.0394, 0.4969, 0.2196], ["O", "4a", 0.0395, 0.0021, 0.7149], ["O", "4a", 0.1088, 0.2155, 0.9177], ["O", "4a", 0.1687, 0.4665, 0.6263], ["O", "4a", 0.1787, 0.0148, 0.1738], ["O", "4a", 0.234, 0.3142, 0.879], ["O", "4a", 0.2844, 0.0405, 0.6053], ["O", "4a", 0.3014, 0.4702, 0.1718], ["O", "4a", 0.3503, 0.1766, 0.8757], ["O", "4a", 0.4014, 0.4706, 0.1771], ["O", "4a", 0.4148, 0.0499, 0.6033], ["O", "4a", 0.471, 0.301, 0.9094]], "relaxed_in": "r²SCAN", "starting_structure": "a calculated one from the Materials Project"}, "values": {"net_doping_per_cm3": [1e+18, 1e+19, 1e+20, 1e+21], "seebeck_coefficient_microvolt_per_K": {"300 K": [-504, -306, -110, -38], "600 K": [-573, -375, -183, -71], "900 K": [-631, -434, -242, -98]}, "seebeck_coefficient_with_scattering_by_density_of_states_microvolt_per_K": {"300 K": [-502, -303, -97, -6], "600 K": [-540, -341, -136, 6], "900 K": [-571, -372, -173, -5]}, "seebeck_coefficient_by_axis_microvolt_per_K": {"best conducting": {"300 K": [-503, -304, -113, -42], "600 K": [-575, -376, -182, -79], "900 K": [-636, -438, -248, -109]}, "second": {"300 K": [-510, -312, -108, -35], "600 K": [-573, -375, -184, -62], "900 K": [-627, -429, -236, -86]}, "third": {"300 K": [-411, -212, -49, -20], "600 K": [-517, -322, -170, -64], "900 K": [-617, -421, -248, null]}}, "conductivity_over_relaxation_time_1e18_per_ohm_m_s": {"300 K": [0.022, 0.22, 2.4, 18], "600 K": [0.022, 0.22, 2.2, 16], "900 K": [0.02, 0.2, 1.9, 14]}, "conductivity_over_relaxation_time_by_axis_1e18_per_ohm_m_s": {"best conducting": {"300 K": [0.033, 0.33, 3.5, 27], "600 K": [0.033, 0.33, 3.3, 25], "900 K": [0.03, 0.3, 2.9, 22]}, "second": {"300 K": [0.031, 0.32, 3.5, 25], "600 K": [0.033, 0.33, 3.3, 23], "900 K": [0.029, 0.29, 2.8, 19]}, "third": {"300 K": [0.0013, 0.012, 0.051, 0.58], "600 K": [0.00071, 0.0069, 0.051, 0.47], "900 K": [0.00054, 0.0054, 0.048, 0.39]}}, "fermi_level_above_the_conduction_band_bottom_eV": {"300 K": [-0.1, -0.03, 0.06, 0.31], "600 K": [-0.23, -0.11, 0.03, 0.29], "900 K": [-0.39, -0.21, -0.02, 0.25]}, "conductivity_mass_in_electron_masses": {"300 K": [1.3, 1.3, 1.2, 1.6], "600 K": [1.3, 1.3, 1.3, 1.8], "900 K": [1.4, 1.4, 1.5, 2.1]}, "seebeck_mass_in_electron_masses": {"300 K": [1.1, 1.1, 0.87, 1.3], "600 K": [0.93, 0.92, 0.89, 1.2], "900 K": [0.97, 0.97, 0.98, 1.2]}, "highest_power_factor_over_relaxation_time_1e10_W_per_m_K2_s": {"300 K": 3.3, "600 K": 8.9, "900 K": 15}, "doping_at_that_power_factor_per_cm3": {"300 K": 7e+20, "600 K": 6e+20, "900 K": 5e+20}, "seebeck_coefficient_at_that_power_factor_microvolt_per_K": {"300 K": -51, "600 K": -90, "900 K": -136}, "with_a_coefficient_of_at_least_100_microvolt_per_K": {"highest_power_factor_over_relaxation_time_1e10_W_per_m_K2_s": {"300 K": 3.2, "600 K": 8.7}, "doping_at_that_power_factor_per_cm3": {"300 K": 5e+19, "600 K": 4e+20}, "seebeck_coefficient_at_that_power_factor_microvolt_per_K": {"300 K": -164, "600 K": -100}}, "gap_of_these_bands_eV": 2.54}, "ground_state": {"method": "r²SCAN", "program": "dft", "energy_above_hull_meV_per_atom": 0, "magnetic_order": "none"}, "notes_on_the_results": {"notes": ["The bands have a gap of 2.54 eV, against a gap of 2.76 eV without spin–orbit coupling.", "The sums count the calculated bands' states within 1.2 eV of the band edges, with BoltzTraP2's limit on the Fermi function's argument (fd._FD_XMAX) set to 60. For the second set, our script finds the mean squared velocity at each energy in bins of 0.005 meV, on up to eight randomly shifted k-meshes.", "BoltzTraP2 interpolated the bands from 693 k-points that symmetry leaves distinct, and misses further points near the edges by about 1 meV. The crystal's lattice planes lie up to 16.6 Å apart, so each k-point near a band edge was put on a line of 16 across the zone, at right angles to those planes. As a check, the sums were repeated with lines of half as many, and with a Fourier series that is smoother from one line to the next, each time with other random shifts. That changes the given tables of Seebeck coefficients and conductivities by 4% or less, with a coefficient's size taken as at least 86 μV/K and at most 500. Any that it changes by over 5%, or doesn't give, is null, as is an axis's coefficient wherever its conductivity is. So is any mass or power factor that rests on one, or itself changes by over 10%, or whose best doping isn't settled.", "The values without an axis are for grains of all orientations side by side. In so low a symmetry the axes are the conductivity's principal ones, which are found anew at each doping and temperature. It can conduct under 5% as well along the third as it does at best, so the coefficient there is of little use.", "The highest power factor is sought among the dopings of 10¹⁷ to 10²¹ per cm³ that give the coefficient the carriers' own sign, and leave the Fermi level within 0.5 eV of the gap. At 300 and 600 K its coefficient is under 100 μV/K in size, so the carriers' own conduction of heat would leave a poor thermoelectric.", "The remaining notes are on the crystal's structure and ground state.", "The ground state's band edges weren't searched for again with spin–orbit coupling, so its gap with that may be too wide.", "Without spin–orbit coupling, a wide gap in r²SCAN of an oxide of Bi is typically within about 10% of the measured edge of absorption."]}, "run_times": {"this_property": ["r²SCAN+SOC single point with band energies, 4 runs (38 atoms, 25 k-points): from 99 s (bands at 17 k-points) to 3.0 min (bands at 71 k-points) on 16 vCPUs (AMD EPYC), summing to 9.1 min.", "r²SCAN+SOC single point with band energies, 5 runs (38 atoms, 25 k-points, bands at 109 k-points): 3.8 to 9.4 min each on 16 vCPUs (Intel Xeon), summing to 31 min.", "BoltzTraP2, band interpolation and Boltzmann transport, 3 runs (38 atoms, 54 bands): from 26 s (353 irreducible k-points) to 60 s (693 irreducible k-points) on 4 vCPUs (AMD EPYC), summing to 2.4 min.", "Together these used 11 vCPU-hours."]}}